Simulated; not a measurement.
{"series": "Core levels after adsorption of compounds of Ru on bare Rh(111)", "what_changes": "the ligands", "about": "These values are gathered from the members' own records, and the series may have further members that aren't given here. A pair of members is compared in the methods that have both. The methods disagree on it if two put it in opposite orders, each by more than any stated margin, and it's otherwise too close to tell if one is within that margin. Signs are counted likewise. A percentage is null where the mean size is within the margin. Agreement between methods doesn't show that they're right.", "quantities": [{"quantity": "Ru 3d5/2 binding energy from the Fermi level, in eV", "methods_and_checks": ["Plane-wave PAW DFT in VASP 6.6.1, as the difference of total energies with and without a core hole, corrected on a surface for the hole's periodic images. Each functional takes the same structure, which r²SCAN+rVV10 in our DFT code relaxed, mostly from a learned potential's proposal. Each element's binding energies are tied to one measured line, so the functionals' agreement on their size shows little, and it's their changes between members that test them. The runs have a frozen core, and on our test molecules r²SCAN's 2p shifts of Al, Si, P and S were on average 6 to 7% larger than all-electron PySCF's, by up to 0.6 eV, and some metals' were off by as large a share or more. A small shift whose initial- and final-state parts nearly cancel can be off by a larger one. A member with unlike atoms of an element gives the sort that its note names. Unless the quantity names an element, that atom can be of another element from one member to the next, as the one that binds comes first. Outside metals each face has its own zero, its vacuum level, so a change of binding energy between faces includes that of their potentials, and spectra wouldn't show it as it stands. Members can differ in their site and coverage, and their own records have the known errors."], "members": [{"member": "RuO4", "note": "3d5/2 of Ru in RuO4, bonded to 4 O, and to Rh of the surface; its own record has a doubt; its sort is unchecked against measurements", "r²SCAN": 281.8, "RPBE": 281.59, "PBEsol": 281.55}, {"member": "RuCp2", "note": "3d5/2 of Ru in RuCp2, bonded to 6 C, and to 4 Rh of the surface; its own record has a doubt; its sort is unchecked against measurements", "r²SCAN": 279.76, "RPBE": 279.75, "PBEsol": 279.75}, {"member": "Ru(EtCp)2", "note": "3d5/2 of Ru in Ru(EtCp)2, bonded to H and 6 C, and to 3 Rh of the surface; its own record has a doubt; its sort is unchecked against measurements", "r²SCAN": 279.67, "RPBE": 279.65, "PBEsol": 279.65}], "agreement": {"margin": 0.1, "all methods": {"on_each_member's_sign": {"agree": 3, "disagree": 0}, "on_each_pair's_order": {"agree": 2, "disagree": 0, "too_close_to_tell": 1}}, "RPBE against r²SCAN": {"on_each_member's_sign": {"agree": 3, "disagree": 0}, "on_each_pair's_order": {"agree": 2, "disagree": 0, "too_close_to_tell": 1}, "mean_difference": -0.08, "mean_absolute_difference_as_percent_of_the_mean_size": 0.0, "mean_absolute_difference_in_changes_between_members_as_percent_of_their_mean_size": 9.4}, "PBEsol against r²SCAN": {"on_each_member's_sign": {"agree": 3, "disagree": 0}, "on_each_pair's_order": {"agree": 2, "disagree": 0, "too_close_to_tell": 1}, "mean_difference": -0.0933, "mean_absolute_difference_as_percent_of_the_mean_size": 0.0, "mean_absolute_difference_in_changes_between_members_as_percent_of_their_mean_size": 11.3}}}, {"quantity": "shift of the named atom's line from the free molecule's, in eV", "methods_and_checks": ["Plane-wave PAW DFT in VASP 6.6.1, as the difference of total energies with and without a core hole, corrected on a surface for the hole's periodic images. Each functional takes the same structure, which r²SCAN+rVV10 in our DFT code relaxed, mostly from a learned potential's proposal. Each element's binding energies are tied to one measured line, so the functionals' agreement on their size shows little, and it's their changes between members that test them. The runs have a frozen core, and on our test molecules r²SCAN's 2p shifts of Al, Si, P and S were on average 6 to 7% larger than all-electron PySCF's, by up to 0.6 eV, and some metals' were off by as large a share or more. A small shift whose initial- and final-state parts nearly cancel can be off by a larger one. A member with unlike atoms of an element gives the sort that its note names. Unless the quantity names an element, that atom can be of another element from one member to the next, as the one that binds comes first. Outside metals each face has its own zero, its vacuum level, so a change of binding energy between faces includes that of their potentials, and spectra wouldn't show it as it stands. Members can differ in their site and coverage, and their own records have the known errors."], "members": [{"member": "RuO4", "note": "3d5/2 of Ru in RuO4, bonded to 4 O, and to Rh of the surface; counted from free RuO4's Ru bonded to 4 O; its own record has a doubt; its sort is unchecked against measurements", "r²SCAN": -8.71, "RPBE": -8.32, "PBEsol": -8.01}, {"member": "RuCp2", "note": "3d5/2 of Ru in RuCp2, bonded to 6 C, and to 4 Rh of the surface; counted from free RuCp2's Ru bonded to 10 C; its own record has a doubt; its sort is unchecked against measurements", "r²SCAN": -0.88, "RPBE": -0.94, "PBEsol": -0.68}, {"member": "Ru(EtCp)2", "note": "3d5/2 of Ru in Ru(EtCp)2, bonded to H and 6 C, and to 3 Rh of the surface; counted from free Ru(EtCp)2's Ru bonded to 10 C; its own record has a doubt; its sort is unchecked against measurements", "r²SCAN": -0.68, "RPBE": -0.75, "PBEsol": -0.49}], "agreement": {"margin": 0.1, "all methods": {"on_each_member's_sign": {"agree": 3, "disagree": 0}, "on_each_pair's_order": {"agree": 3, "disagree": 0}}, "RPBE against r²SCAN": {"on_each_member's_sign": {"agree": 3, "disagree": 0}, "on_each_pair's_order": {"agree": 3, "disagree": 0}, "mean_difference": 0.0867, "mean_absolute_difference_as_percent_of_the_mean_size": 5.1, "mean_absolute_difference_in_changes_between_members_as_percent_of_their_mean_size": 5.7}, "PBEsol against r²SCAN": {"on_each_member's_sign": {"agree": 3, "disagree": 0}, "on_each_pair's_order": {"agree": 3, "disagree": 0}, "mean_difference": 0.363, "mean_absolute_difference_as_percent_of_the_mean_size": 10.6, "mean_absolute_difference_in_changes_between_members_as_percent_of_their_mean_size": 6.4}}}, {"quantity": "shift from the substrate's own line, of a surface atom that the species has changed, in eV", "methods_and_checks": ["Plane-wave PAW DFT in VASP 6.6.1, as the difference of total energies with and without a core hole, corrected on a surface for the hole's periodic images. Each functional takes the same structure, which r²SCAN+rVV10 in our DFT code relaxed, mostly from a learned potential's proposal. Each element's binding energies are tied to one measured line, so the functionals' agreement on their size shows little, and it's their changes between members that test them. The runs have a frozen core, and on our test molecules r²SCAN's 2p shifts of Al, Si, P and S were on average 6 to 7% larger than all-electron PySCF's, by up to 0.6 eV, and some metals' were off by as large a share or more. A small shift whose initial- and final-state parts nearly cancel can be off by a larger one. A member with unlike atoms of an element gives the sort that its note names. Unless the quantity names an element, that atom can be of another element from one member to the next, as the one that binds comes first. Outside metals each face has its own zero, its vacuum level, so a change of binding energy between faces includes that of their potentials, and spectra wouldn't show it as it stands. Members can differ in their site and coverage, and their own records have the known errors."], "members": [{"member": "RuO4", "note": "3d5/2 of surface Rh bonded to 9 Rh, and to O of the species; the mean of 1 at -0.44 and 2 at -0.01 in r²SCAN; its own record has a doubt; its sort is unchecked against measurements", "r²SCAN": -0.15, "RPBE": -0.18, "PBEsol": -0.17}, {"member": "RuCp2", "note": "3d5/2 of surface Rh bonded to 9 Rh, and to C of the species; its own record has a doubt; its sort is unchecked against measurements", "r²SCAN": -0.18, "RPBE": -0.19, "PBEsol": -0.2}, {"member": "Ru(EtCp)2", "note": "3d5/2 of surface Rh bonded to 9 Rh, and to C and Ru of the species; its own record has a doubt; its sort is unchecked against measurements", "r²SCAN": -0.03, "RPBE": -0.04, "PBEsol": -0.05}], "agreement": {"margin": 0.1, "all methods": {"on_each_member's_sign": {"agree": 2, "disagree": 0, "too_close_to_tell": 1}, "on_each_pair's_order": {"agree": 2, "disagree": 0, "too_close_to_tell": 1}}, "RPBE against r²SCAN": {"on_each_member's_sign": {"agree": 2, "disagree": 0, "too_close_to_tell": 1}, "on_each_pair's_order": {"agree": 2, "disagree": 0, "too_close_to_tell": 1}, "mean_difference": -0.0167, "mean_absolute_difference_as_percent_of_the_mean_size": 13.9, "mean_absolute_difference_in_changes_between_members_as_percent_of_their_mean_size": null}, "PBEsol against r²SCAN": {"on_each_member's_sign": {"agree": 2, "disagree": 0, "too_close_to_tell": 1}, "on_each_pair's_order": {"agree": 2, "disagree": 0, "too_close_to_tell": 1}, "mean_difference": -0.02, "mean_absolute_difference_as_percent_of_the_mean_size": 16.7, "mean_absolute_difference_in_changes_between_members_as_percent_of_their_mean_size": null}}}, {"quantity": "C 1s binding energy from the Fermi level, in eV", "methods_and_checks": ["Plane-wave PAW DFT in VASP 6.6.1, as the difference of total energies with and without a core hole, corrected on a surface for the hole's periodic images. Each functional takes the same structure, which r²SCAN+rVV10 in our DFT code relaxed, mostly from a learned potential's proposal. Each element's binding energies are tied to one measured line, so the functionals' agreement on their size shows little, and it's their changes between members that test them. The runs have a frozen core, and on our test molecules r²SCAN's 2p shifts of Al, Si, P and S were on average 6 to 7% larger than all-electron PySCF's, by up to 0.6 eV, and some metals' were off by as large a share or more. A small shift whose initial- and final-state parts nearly cancel can be off by a larger one. A member with unlike atoms of an element gives the sort that its note names. Unless the quantity names an element, that atom can be of another element from one member to the next, as the one that binds comes first. Outside metals each face has its own zero, its vacuum level, so a change of binding energy between faces includes that of their potentials, and spectra wouldn't show it as it stands. Members can differ in their site and coverage, and their own records have the known errors."], "members": [{"member": "RuCp2", "note": "1s of C in RuCp2, bonded to H and 2 C, and to Rh of the surface; its own record has a doubt; its sort is unchecked against measurements", "r²SCAN": 283.68, "RPBE": 283.74, "PBEsol": 283.83}, {"member": "Ru(EtCp)2", "note": "1s of C in Ru(EtCp)2, bonded to H, 2 C and Ru, and to Rh of the surface; its own record has a doubt; its sort is unchecked against measurements", "r²SCAN": 284.15, "RPBE": 284.21, "PBEsol": 284.32}], "agreement": {"margin": 0.1, "all methods": {"on_each_member's_sign": {"agree": 2, "disagree": 0}, "on_each_pair's_order": {"agree": 1, "disagree": 0}}, "RPBE against r²SCAN": {"on_each_member's_sign": {"agree": 2, "disagree": 0}, "on_each_pair's_order": {"agree": 1, "disagree": 0}, "mean_difference": 0.06, "mean_absolute_difference_as_percent_of_the_mean_size": 0.0, "mean_absolute_difference_in_changes_between_members_as_percent_of_their_mean_size": 0.0}, "PBEsol against r²SCAN": {"on_each_member's_sign": {"agree": 2, "disagree": 0}, "on_each_pair's_order": {"agree": 1, "disagree": 0}, "mean_difference": 0.16, "mean_absolute_difference_as_percent_of_the_mean_size": 0.1, "mean_absolute_difference_in_changes_between_members_as_percent_of_their_mean_size": 4.3}}}]}